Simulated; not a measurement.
{"material": "amorphous Cu₄₆Zr₄₆Al₈", "nominal_atomic_percent": {"Al": 8.0, "Cu": 46.0, "Zr": 46.0}, "how_its_cells_were_made": "The learned potential PET-MAD-S 1.6 cooled 6 melts of about 100 atoms (starting temperature 2000 to 2400 K) at 23 to 26 K/ps, with its pressure corrected to DFT's, to 45% of their starting temperature, and then to 300 K in a few ps. VASP, in r²SCAN at one k-point, without spin, then relaxed each glass's atoms and volume at 0 K. So fast a quench leaves more disorder than a real glass has, and the composition may really crystallise or unmix.", "cell": "Number 5 of 6. One cell's values scatter about the glass's.", "atoms_in_the_cell": {"Al": 8, "Cu": 46, "Zr": 46}, "structure": {"method": "A learned potential's quench, relaxed in r²SCAN by VASP.", "cubic_cell_side_angstrom": 11.988, "positions_angstrom": {"Al": [[7.61, 4.15, 11.42], [8.75, 4.65, 9.01], [9.73, 1.4, 2.84], [2.73, 8.12, 10.38], [6.7, 3.59, 1.97], [8.19, 11.83, 7.45], [6.95, 8.89, 9.74], [11.2, 7.25, 6.71]], "Cu": [[0.4, 8.01, 8.81], [1.85, 3.3, 0.43], [3.93, 8.63, 2.27], [9.93, 3.29, 10.71], [7.5, 9.24, 7.34], [0.88, 6.7, 10.89], [10.96, 11.09, 3.97], [0.38, 11.12, 1.02], [5.46, 1.67, 3.6], [10.92, 3.03, 8.03], [6.91, 4.02, 6.86], [5.03, 0.21, 10.71], [7.19, 0.7, 2.39], [7.59, 6.08, 1.14], [0.54, 11.25, 5.88], [5.79, 4.45, 9.45], [3.37, 7.01, 5.79], [5.83, 10.37, 5.87], [3.25, 5.05, 4.28], [10.53, 3.47, 4.15], [9.65, 5.75, 11.23], [0.37, 2.72, 10.06], [9.55, 8.96, 3.87], [2.33, 6.48, 8.23], [2.1, 0.97, 1.48], [11.89, 8.83, 4.72], [1.75, 3.7, 7.92], [1.65, 8.53, 0.94], [3.25, 0.7, 3.56], [8.75, 7.54, 5.9], [4.68, 6.6, 9.78], [7.25, 6.41, 10.52], [11.53, 9.05, 2.28], [9.19, 10.13, 9.19], [4.69, 9.69, 10.33], [7.64, 11.64, 10.15], [3.72, 9.15, 4.81], [5.36, 5.22, 0.05], [11.68, 10.49, 8.52], [8.7, 2.45, 7.24], [0.31, 11.85, 10.55], [9.84, 11.16, 11.35], [4.69, 0.7, 1.28], [11.92, 4.5, 11.77], [0.17, 2.98, 5.95], [5.49, 4.0, 4.54]], "Zr": [[4.47, 8.49, 7.81], [6.03, 7.77, 5.27], [3.37, 11.53, 6.17], [6.63, 10.63, 0.42], [1.14, 5.38, 5.93], [10.27, 0.97, 5.86], [7.94, 11.28, 4.56], [9.59, 7.56, 9.0], [7.23, 8.56, 2.67], [1.92, 7.27, 3.45], [11.73, 9.25, 11.06], [0.53, 1.47, 3.64], [2.47, 10.7, 9.08], [11.45, 6.69, 1.13], [0.95, 1.09, 7.84], [9.48, 10.78, 1.82], [3.18, 10.63, 0.37], [1.69, 10.47, 3.34], [11.47, 1.7, 0.49], [3.66, 3.2, 2.33], [10.16, 0.9, 9.36], [2.92, 2.56, 5.44], [7.91, 2.74, 4.52], [8.32, 1.51, 0.18], [9.73, 4.86, 6.36], [5.59, 11.32, 8.36], [1.63, 8.9, 6.66], [10.08, 9.88, 6.48], [5.07, 10.83, 3.24], [5.95, 1.42, 6.17], [6.96, 6.53, 7.82], [2.5, 1.3, 10.8], [9.64, 4.11, 1.65], [4.32, 4.92, 6.98], [4.0, 1.99, 8.3], [2.77, 6.03, 0.76], [7.79, 5.6, 4.02], [5.12, 2.66, 11.54], [0.79, 4.41, 2.79], [2.91, 4.51, 10.14], [10.76, 6.45, 3.99], [11.7, 5.3, 9.06], [5.16, 6.12, 2.7], [8.78, 8.36, 0.06], [7.08, 2.12, 9.22], [5.4, 7.91, 0.12]]}}, "density": {"method": "The volume that VASP's r²SCAN gave after the learned potential's quench.", "known_error": "Against 31 measured amorphous metals it was 3% high on average, and its root-mean-square error in a change was 9%.", "g_per_cm3": 7.07}, "resistivity": {"method": "Calculated by the Kubo–Greenwood formula, in r²SCAN without spin, by our plane-wave PAW DFT code, at 500 eV on a shifted 3×3×3 mesh. The formula's delta function is broadened to a half-width of 0.1 eV at 1/e of its height. The conductivity is averaged over the axes. The structure is VASP's relaxed one, with no thermal motion, so the temperature enters only by the Fermi function. Spin–orbit coupling, localisation beyond the cell, and a real sample's impurities, voids and surfaces are left out.", "known_error": "It narrowly missed our bar on 93 measured amorphous metals with under 40% of Mn, Fe and Co. It was about 10% low on average, and the root-mean-square error of the logarithm was 26% (32% among films), against 53% for one constant. By a split made afterwards, the 71 that are based on transition metals give 21% against 28%, with 83% of clearly different pairs in the right order, where our bar is 85%. All ten that measure over 300 µΩ cm came out at 0.4 to 0.7 of that. Only one of the 93 held nitrogen, and none was a boride or phosphide of an early transition metal.", "cautions": ["Some of these results are doubtful; see the notes after them."], "at_300_k_microohm_cm": 193.0, "at_other_broadenings_microohm_cm": {"0.05 eV": 190.0, "0.2 eV": 182.0, "0.4 eV": 173.0}, "notes_on_the_results": {"cautions": ["In this cell, the program found no broadening at which the conductivity is level at 300 K.", "Among the checked alloys that were calculated at 100 to 200 µΩ cm, one constant did as well as this method (22%), so a small difference from another such alloy may not be real."]}}, "density_of_states": {"method": "Our sums over the same levels, in r²SCAN without spin, by our plane-wave PAW DFT code, each broadened by exp(−x²/s²) with s = 0.15 eV, and counting both spins.", "known_error": "It wasn't checked against measurements. A measured Sommerfeld coefficient is larger than the bare one, by the electrons' coupling to vibrations and spins.", "at_the_fermi_level_per_ev_and_atom": 0.75}, "run_times": ["r²SCAN ground state and Kubo–Greenwood sums in our DFT code (100 atoms): 339 s on 16 vCPUs (AMD EPYC)."]}